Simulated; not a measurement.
{"title": "A matched pair for the selective deposition of Ru: Ru(PhEt)(Et-chd), with Hacac as the inhibitor, on Ru(0001) and on SiOCH", "precursor": "Ru(PhEt)(Et-chd) [(1-ethyl-1,4-cyclohexadiene)(ethylbenzene)ruthenium]", "inhibitor": "Hacac [acetylacetone (enol)]", "co-reactant": "H₂ [hydrogen]", "series": ["Selective deposition: each precursor, after Hacac [acetylacetone (enol)], on two surfaces. The first is bare Ru(0001), and the second is methylated amorphous SiO₂ (a model of SiOCH), with 2.8 Si–CH₃ and 1.4 OH per nm²", "Selective deposition: Ru(PhEt)(Et-chd) [(1-ethyl-1,4-cyclohexadiene)(ethylbenzene)ruthenium], after each inhibitor, on two surfaces. The first is bare Ru(0001), and the second is methylated amorphous SiO₂ (a model of SiOCH), with 2.8 Si–CH₃ and 1.4 OH per nm²"], "method": "Plane-wave PAW DFT, on periodic slabs. Learned potentials quenched any glass and proposed the poses and paths, and r²SCAN+rVV10 refined the lowest, so it gives the structures, bond lengths and charges. The other functionals' energies are single points on those structures, with hybrids only where the slab has a gap. A lower pose or path may exist, and only a few sorts of first reaction were searched. On a layer those were up to three sorts at what is left of the surface, and one attack on the inhibitor.", "known_errors": "Such calculations failed our test of whether they predict a measured selectivity. A kinetic rule, which we fixed beforehand, turned their energies into a call of growth on one surface, on the other, or with no selectivity. It was right for 22 of 50 published cases (44%), where always saying “no selectivity” is right for 25. Of the 25 selective cases it got 6 and had 3 backwards, and it called 9 of the other 25 selective. Where all the functionals agreed it was right for 19 of 38. On 24 further cases it got 11, as does that same guess. This tests the slabs, the energies and that rule together, and says nothing of any one energy's accuracy. The simpler comparisons of rates that are given here weren't tested themselves, and neither they nor the methods' agreement should be read as a forecast of whether or where a film grows. Each surface is one small, ideal patch, which is taken to stay as it is. A rate is that of the most reactive site that was found, however scarce, so a face with few such sites can seem as reactive as one with many. Steps, grain boundaries, dirt, later reactions, the precursor's decomposition in the gas and the growth of nuclei are left out, so a ratio of first steps' rates isn't a film's selectivity. This method's transition states missed our check against measurements: r²SCAN+rVV10 put 18 of 19, mostly of small molecules on silicon and metals, lower against the gas than experiments do, and was off by 0.38 eV on average (76% of their mean size, or 3.7 decades in a rate at 250 °C), and rev-vdW-DF2 by 0.30 eV (59%). A second check judged r²SCAN+rVV10's mean errors by pass marks that we fixed beforehand. Its measurements are mostly of small molecules, and its desorptions mostly of weakly bound ones, near 200 K. The 55 free-energy barriers to desorption from metals were 22% off, mostly too high, which passes, but is no better than guessing one value for all (rev-vdW-DF2 was 30% off, mostly too low, and misses). Without Au and Ag r²SCAN+rVV10's error is 32%, which would miss. The 31 on bare oxides and graphite were 18% off, which passes (rev-vdW-DF2 was 29% off, and misses). The 20 prefactors of desorption were 1.5 decades off, mostly too high, which only just passes, but is no better than guessing one value for all. The 16 free-energy barriers to a first reaction on metals were 26% off, mostly too low, which misses (rev-vdW-DF2 was 26% off, mostly too low, and misses). The 14 free-energy barriers to a layer's decomposition on metals were 51% off, mostly too high, which misses, and is no better than guessing one value for all (rev-vdW-DF2 was 50% off, and misses). The worst was four times too high, in a perfect layer that left its fragments no free site, and 3 more layers gave no value. The 10 chances that a precursor reacts at a collision were 4.2 decades off, too high in 8, which misses, and is no better than guessing one value for all (rev-vdW-DF2 was 4.0 decades off, too high in 8, and misses). About half of those references are our estimates from the dose that saturates a face, whereas the calculation is for its best site. The 12 chances that H₂ or CH₄ reacts at a collision with a metal were 1.6 decades off, too high in 12, which passes (rev-vdW-DF2 was 1.0 decades off, too high in 10, and passes). The 43 full layers' densities were 27% off, which misses. On metals the outcome was right for 42 of 43 molecules that react on heating, and 18 of 27 that leave whole, which misses. Another 5 of its slowest cases hadn't ended. No rate was checked for a precursor of Mo, Ru or Hf, on a native oxide, or for any precursor on a layer. The SiOCH slab may not be in its lowest form. ", "definitions": "Energies are electronic ones, in eV, with no zero-point term. A binding energy, a top and a reaction energy count from the surface and the molecule apart, and are negative where they lie lower. A reaction's top is its highest saddle, or what stands in for one, and its products may lie higher still. Its barrier is that top above the whole molecule's bound state, as it's given. No barrier was searched between that state and the gas or a path's start, so the desorption barrier is taken as the binding's size. A reaction's values are those of the site where its path was followed, and its product may lie lower at another. A table of the fastest reaction's rates takes each method's own fastest at each temperature. But on a layer each reaction's way in from the gas was followed too, and gives the top where it's the harder step. A layer's loss counts from the intact layer, with any co-reactant apart. It's that of one of the better-held molecules, so a weaker one may go sooner, and the last ones later. A method that has no value for it is given r²SCAN+rVV10's in the fates. Those and the uptakes are a freshly dosed layer's, before any co-reactant. A star marks what is bound to the surface, and ·H a molecule or ligand that has taken up a hydrogen.", "rates": {"about": "Rates are by transition-state theory, from each named method's energies on r²SCAN+rVV10's structures, with a value for each temperature. The spread is the range of the methods' logarithms. rev-vdW-DF2 and optB88-vdW are close kin, so their agreement shows little. Gases are ideal, with their translation, rigid rotation, symmetry number and spin. Calculated vibrations are r²SCAN+rVV10's harmonic ones, of the whole molecule and of the surface's light atoms that it engages. A small imaginary one counts as real, and any under 50 cm⁻¹ is raised to that. Estimated vibrations come from a rule of ours, which turns a gas's rigid motions into soft vibrations and is fitted to calculated ones, so their prefactors are only typical ones. On 919 calculated states, most of them outside that fit, it misses the free energy's thermal part by 12% on average (about 13-fold in a rate at 280 °C), and by far more with bulky ligands, so it's shifted to match a like calculated state where there is one. For a bulky precursor that is bonded or reacting on an insulator's layer, that shift instead comes from fits of ours to how tightly its structure is held, made on about 4,000 calculated states. With each face left out in turn, they miss those states' thermal part by 5% on average (about threefold in a rate at 250 °C). They're less sure in the most crowded states, and at a top that is no saddle. On a conductor's layer the same fits are used, and are less sure, since they were made on insulators. They're corrected there by half of their mean miss on the clean face, for that precursor or else for others. Every site is taken to cover 0.2 nm², to match the calculated one, to ignore its neighbours and to trap each molecule that strikes it while it's empty. Desorption follows from that by detailed balance. “At once” marks a constant over kT/h, about 10¹³ s⁻¹, where this theory fails and no spread is given. A reaction's rate is how fast an unreacted site is converted for good, if that were its only reaction. A product can fall back until its by-product leaves, or until a further step uses it up, which is assumed to take a second. Only the time that a site spends unreacted is counted, so a rate can exceed that step's. A layer's group that leaves as a molecule counts as lost only once it's in the gas. An H atom that splits off an arriving molecule on a metal is assumed not to return. The rate includes the wait for a molecule, so it can't exceed the collisions, and methods that all reach that limit may still differ on the barrier. Tunnelling, other conformers and a weakly bound molecule's free gliding are left out, so the spread isn't the whole error. These are single steps on an ideal face, and not rates of growth.", "celsius": [150, 250, 350], "pressures_Pa": {"precursor": 10, "inhibitor": 100, "co-reactant": 100}}, "surfaces": {"Ru(0001)": {"is": "bare Ru(0001)", "work_function_eV": {"r²SCAN+rVV10": 5.15}}, "SiOCH": {"is": "methylated amorphous SiO₂ (a model of SiOCH), with 2.8 Si–CH₃ and 1.4 OH per nm²", "note": "This is one patch of 1.5 nm² of one glass, whose sites differ from each other and from other patches'. It has strained small rings, and hollows about 5 Å deep. Its methyls are all on top, where a real low-k film also has them inside, and often pores.", "slab's_band_edges_from_the_vacuum_eV": {"r²SCAN+rVV10": {"highest_filled": -7.73, "lowest_empty": -1.43}, "HSE06-D3(BJ)": {"highest_filled": -8.57, "lowest_empty": -1.24}}}}, "precursor_on_the_clean_surfaces": {"Ru(0001)": {"cell": "1.01 nm², 64 atoms before the gas, 3×3 k-points and 510 eV", "doubts": ["Some of these results are doubtful; see the notes after them."], "whole_molecule": {"held_by": "4 bonds between its Ru and the face's Ru and 4 bonds between its C and the face's Ru", "shortest_distances_Å": {"its Ru to the face's Ru": 2.38, "its C to the face's Ru": 2.14}, "its_most_stretched_bond": "Ru–C, by 91%", "bader_charge_of_the_bound_molecule_e": -0.54, "binding_energy_eV": {"r²SCAN+rVV10": -3.4, "rev-vdW-DF2": -2.82, "optB88-vdW": -2.79, "spread": "0.61 eV (18%)"}, "vibrations": "calculated", "desorption": {"log10_prefactor_per_second_at_250_C": 18.6, "log10_rate_constant_per_second": {"r²SCAN+rVV10": [-23.3, -15.2, -9.8], "rev-vdW-DF2": [-16.3, -9.6, -5.1], "optB88-vdW": [-16.0, -9.3, -4.9], "spread": [7.3, 5.9, 4.9]}}}, "fastest_reaction_by_r²SCAN+rVV10_at_250_C": {"equation": "Ru(PhEt)(Et-chd) → Ru(PhEt)* + Et-chd*", "doubts": ["Some of these results are doubtful; see the notes after them."], "sort": "scission of its Ru–Et-chd bond", "lengths_at_its_top_Å": {"Ru–C, parting": 2.86}, "bader_charge_of_the_gas's_atoms_at_its_end_e": -0.43, "reaction_energy_eV": {"r²SCAN+rVV10": -4.92, "rev-vdW-DF2": -4.2, "optB88-vdW": -4.24, "spread": "0.72 eV (15%)"}, "vibrations": "calculated", "log10_prefactor_per_second_at_250_C": 14.5, "notes_on_the_results": {"doubts": ["Its saddle is that of one stage of the reaction, and wasn't joined to the reactants and the product, so a higher one may lie on the way.", "On its path the molecule comes near its periodic image, so the values include that contact."]}}, "notes_on_the_results": {"doubts": ["The bound molecule comes within 2.3 Å of its periodic image, so its energy includes that contact.", "The bound molecule has a bond far longer than in the gas (Ru–C, by 91%), so it's only loosely called whole. Its binding, and the barriers that count from it, are those of a molecule that has already opened or partly come apart."]}}}, "inhibitor_on_the_clean_surfaces": {"Ru(0001)": {"cell": "1.01 nm², 64 atoms before the gas, 3×3 k-points and 540 eV", "whole_molecule": {"held_by": "4 bonds between its C and the face's Ru, 2 bonds between its O and the face's Ru and 1 bond between its H and the face's Ru", "shortest_distances_Å": {"its C to the face's Ru": 2.18, "its O to the face's Ru": 2.11, "its H to the face's Ru": 1.83}, "its_most_stretched_bond": "C–H, by 9%", "bader_charge_of_the_bound_molecule_e": -0.6, "binding_energy_eV": {"r²SCAN+rVV10": -2.17, "rev-vdW-DF2": -1.67, "optB88-vdW": -1.52, "spread": "0.65 eV (30%)"}, "vibrations": "calculated", "desorption": {"log10_prefactor_per_second_at_250_C": 20.0, "log10_rate_constant_per_second": {"r²SCAN+rVV10": [-6.1, -1.1, 2.3], "rev-vdW-DF2": [-0.2, 3.7, 6.3], "optB88-vdW": [1.5, 5.1, 7.5], "spread": [7.6, 6.2, 5.2]}}}, "fastest_reaction_by_r²SCAN+rVV10_at_250_C": {"equation": "Hacac → C₅H₇O₂* + H*, by C–H scission", "doubts": ["Some of these results are doubtful; see the notes after them."], "sort": "scission of one of its C–H bonds", "lengths_at_its_top_Å": {"C–H, parting": 1.39}, "bader_charge_of_the_gas's_atoms_at_its_end_e": -1.01, "reaction_energy_eV": {"r²SCAN+rVV10": -3.0, "rev-vdW-DF2": -2.44, "optB88-vdW": -2.28, "spread": "0.72 eV (24%)"}, "vibrations": "calculated", "notes_on_the_results": {"doubts": ["Its reaction energy is that of a lower form of the product, to which no way was calculated."]}}, "other_reactions": [{"equation": "Hacac → acac* + H*, by O–H scission", "doubts": ["Some of these results are doubtful; see the notes after them."], "r²SCAN+rVV10": {"reaction_energy_eV": -2.68}, "notes_on_the_results": {"doubts": ["Its reaction energy is that of a lower form of the product, to which no way was calculated."]}}]}, "SiOCH": {"cell": "1.45 nm², 109 atoms before the gas, 1×1 k-points and 540 eV", "whole_molecule": {"held_by": "1 hydrogen bond between its O and the face's H", "shortest_distances_Å": {"its O to the face's H": 1.67}, "bader_charge_of_the_bound_molecule_e": 0.04, "binding_energy_eV": {"r²SCAN+rVV10": -0.84, "rev-vdW-DF2": -0.79, "optB88-vdW": -1.01, "HSE06-D3(BJ)": -0.89, "ωB97M-V": -0.87, "spread": "0.22 eV (26%)"}, "vibrations": "calculated", "desorption": {"log10_prefactor_per_second_at_250_C": 17.5, "log10_rate_constant_per_second": {"r²SCAN+rVV10": [8.8, 10.5, 11.6], "rev-vdW-DF2": [9.4, 11.0, 12.0], "optB88-vdW": [6.8, 8.9, 10.3], "HSE06-D3(BJ)": [8.2, 10.0, 11.2], "ωB97M-V": [8.5, 10.2, 11.4], "spread": [2.6, 2.1, 1.7]}}}, "fastest_reaction_by_r²SCAN+rVV10_at_250_C": {"equation": "OH* + Hacac → acac* + H₂O", "doubts": ["Its top is the highest structure on the lowest way through all that DFT's search calculated, and may be no true saddle.", "Some of these results are doubtful; see the notes after them."], "sort": "condensation of its O–H with the face's O–H group", "lengths_at_its_top_Å": {"O–H, parting": 2.33, "Si–O, parting": 2.37, "H–O, forming": 0.98, "Si–O, forming": 1.65}, "reaction_energy_with_the_by_product_in_the_gas_eV": {"r²SCAN+rVV10": 0.31, "rev-vdW-DF2": 0.36, "optB88-vdW": 0.1, "HSE06-D3(BJ)": 0.22, "ωB97M-V": 0.09, "spread": "0.27 eV (87%)"}, "the_same_with_the_product_settled_to_a_lower_form_which_the_rates_do_not_use_eV": {"r²SCAN+rVV10": 0.0, "rev-vdW-DF2": 0.05, "optB88-vdW": -0.13, "HSE06-D3(BJ)": -0.03, "ωB97M-V": -0.12, "spread": "0.18 eV"}, "desorption_barrier_of_the_by_product_eV": {"r²SCAN+rVV10": 0.28, "rev-vdW-DF2": 0.21, "optB88-vdW": 0.26, "HSE06-D3(BJ)": 0.23, "ωB97M-V": 0.26, "spread": "0.07 eV (25%)"}, "vibrations": "calculated", "log10_prefactor_per_second_at_250_C": 11.7, "notes_on_the_results": {"doubts": ["An approximate top stands in for its transition state, so its rate is rough."]}}, "other_reactions": [{"equation": "Hacac → acac* + H*, by O–H scission, opening one of the face's Si–O bonds", "r²SCAN+rVV10": {"reaction_energy_eV": -1.02}, "notes_on_the_results": {"doubts": ["A path with a saddle 0.10 eV lower was passed over, for its poorer product or its other stages."]}}]}}, "inhibitor_layers": {"Ru(0001)": {"form": "a layer of C₅H₇O₂ from Hacac, held by C–Ru and O–Ru bonds (Hacac → C₅H₇O₂* + ½ H₂)", "molecules_in_the_cell": 4, "molecules_per_nm2": 2.5, "height_Å": 4.5, "bonds_to_the_face": {"C–Ru": {"for_each_molecule": 3.0, "mean_Å": 2.25}, "O–Ru": {"for_each_molecule": 1.8, "mean_Å": 2.17}}, "share_of_the_face_hidden_from_above": 0.89, "widest_opening_from_above_Å": 1.5, "widest_opening_with_one_missing_Å": 3.9, "energy_of_adding_the_first_eV": {"r²SCAN+rVV10": -2.35, "rev-vdW-DF2": -1.91, "optB88-vdW": -1.8, "spread": "0.55 eV (23%)"}}, "SiOCH": {"form": "a layer of C₅H₇O₂ from Hacac, held by O–Si bonds, in place of some of the face's OH (Hacac + OH* → C₅H₇O₂* + H₂O)", "doubts": ["Some of these results are doubtful; see the notes after them."], "molecules_in_the_cell": 1, "molecules_per_nm2": 0.7, "height_Å": 2.1, "bonds_to_the_face": {"O–Si": {"for_each_molecule": 2.0, "mean_Å": 1.8}}, "share_of_the_face_hidden_from_above": 0.25, "widest_opening_from_above_Å": 8.6, "face's_protons_left_in_the_cell": {"O–H": 1}, "energy_of_adding_the_first_eV": {"r²SCAN+rVV10": 0.0, "rev-vdW-DF2": 0.04, "optB88-vdW": -0.14, "HSE06-D3(BJ)": -0.03, "ωB97M-V": -0.12, "spread": "0.18 eV"}, "notes_on_the_results": {"doubts": ["By r²SCAN+rVV10 this form wouldn't be taken up in 100 s at 100 Pa and then stay for a second, between 100 and 300 °C, so the layer may not form.", "The layer that we call full hides 25% of the face, not counting the face's own groups, and has an opening 8.6 Å wide. Molecules in another form might fill that."]}}}, "precursor_on_a_full_layer": {"Ru(0001)": {"cell": "1.57 nm², with 156 atoms in the slab and its layer, 2×2 k-points and a cutoff of 540 eV", "whole_molecule": {"held_by": "no bond or hydrogen bond, going by distances", "shortest_distances_Å": {"its H to an inhibitor's C": 2.45}, "height_of_its_Ru_above_the_undisturbed_layer's_highest_heavy_atom_Å": 0.8, "bader_charge_of_the_bound_molecule_e": 0.0, "binding_energy_eV": {"r²SCAN+rVV10": -1.04, "rev-vdW-DF2": -0.91, "optB88-vdW": -1.24, "spread": "0.33 eV (32%)"}, "vibrations": "estimated", "desorption": {"log10_prefactor_per_second_at_250_C": 19.1, "log10_rate_constant_per_second": {"r²SCAN+rVV10": [8.1, 10.2, 11.6], "rev-vdW-DF2": [9.6, 11.4, 12.6], "optB88-vdW": [5.6, 8.2, 9.9], "spread": [4.0, 3.2, 2.7]}}}}, "SiOCH": "It wasn't calculated, since this layer isn't shown to stay at any of these temperatures, by any of the methods."}, "precursor_on_a_layer_with_one_molecule_missing": {"Ru(0001)": {"cell": "1.57 nm², with 142 atoms in the slab and its layer, 2×2 k-points and a cutoff of 540 eV", "whole_molecule": {"held_by": "no bond or hydrogen bond, going by distances", "shortest_distances_Å": {"its H to the face's Ru": 2.56}, "height_of_its_Ru_above_the_undisturbed_layer's_highest_heavy_atom_Å": 2.4, "bader_charge_of_the_bound_molecule_e": 0.02, "binding_energy_eV": {"r²SCAN+rVV10": -1.29, "rev-vdW-DF2": -1.02, "optB88-vdW": -1.35, "spread": "0.33 eV (26%)"}, "vibrations": "estimated", "desorption": {"log10_prefactor_per_second_at_250_C": 19.1, "log10_rate_constant_per_second": {"r²SCAN+rVV10": [5.1, 7.8, 9.6], "rev-vdW-DF2": [8.2, 10.3, 11.7], "optB88-vdW": [4.3, 7.2, 9.1], "spread": [3.9, 3.1, 2.6]}}}}, "SiOCH": "It wasn't calculated, since this layer isn't shown to stay at any of these temperatures, by any of the methods."}, "comparison": {"about": "These are calculated steps on ideal slabs, and no forecast of whether or where a film grows, even where the methods agree. A rule that we built on such steps called 22 of 50 published cases of selective deposition rightly (44%), where always saying “no selectivity” gets 25. What follows comes from the same states as the rates above. The precursor's uptake is how often an empty site gains it for at least a second. Where the bound molecule stays that long, every collision is assumed to count, less any that a calculated saddle before that state turns back. Otherwise it's the collisions times the chance of its likeliest reaction that leaves its central atom there. It has a range where a product can fall back or carry that atom off, or where the whole molecule, if it ignored its neighbours, would fill most sites but leaves within a second, as the further step that uses that state up takes a second or no time. Where r²SCAN+rVV10 has a by-product leave within that second, its calculated exit is the further step, and gives no range. By our own criterion the inhibitor stays where a lone molecule takes the layer's form within 100 s at 100 Pa, and then can't return to the gas within a second. A form that loses an H to a metal, or an acidic one to a bare metallic nitride's N or a metal's adsorbed O (whose hop to the metal is assumed), stays instead unless it's over 0.2 eV uphill in free energy, with that H adsorbed or gone as H₂ at 0.1 Pa, and always where we lack the H's energy. The layer is then taken to be complete, unless heat removes one of its molecules, or takes one over the top of a scission on a metal (other than a β hydrogen's), within a second, which may only thin it, and the precursor then has no rate. Nor has it where a form that wouldn't last crosses such a top, or loses one of two fragments other than H, sooner than it returns to the gas. Otherwise, where no form stays the surface is taken to be clean, though a few molecules may still break there, and where only another form does, whose layer wasn't calculated, the precursor has no rate. A layer is full by our own cut-off on what a further molecule gains, and a missing molecule's site is as it was before the inhibitor came. Further bonds, cross-links and reactions of a molecule's leftover ligands are left out, and only a few sorts of loss were searched. A form that has given off a by-product is assumed not to return, though on a hydroxylated oxide it might, by taking a neighbouring OH's proton.", "the_inhibitor's_fate": {"Ru(0001)": {"note": "These leave out its decomposition, which has no calculated rate.", "r²SCAN+rVV10": ["stays unless it decomposes", "stays unless it decomposes", "stays unless it decomposes"], "rev-vdW-DF2": ["stays unless it decomposes", "stays unless it decomposes", "stays but may not fill its layer"], "optB88-vdW": ["stays unless it decomposes", "stays unless it decomposes", "stays but may not fill its layer"]}, "SiOCH": {"r²SCAN+rVV10": ["reacts too slowly to stay", "reacts too slowly to stay", "reacts too slowly to stay"], "rev-vdW-DF2": ["reacts too slowly to stay", "reacts too slowly to stay", "reacts too slowly to stay"], "optB88-vdW": ["reacts too slowly to stay", "reacts too slowly to stay", "reacts too slowly to stay"], "HSE06-D3(BJ)": ["reacts too slowly to stay", "reacts too slowly to stay", "reacts too slowly to stay"], "ωB97M-V": ["reacts too slowly to stay", "reacts too slowly to stay", "reacts too slowly to stay"]}}, "log10_of_the_precursor's_uptake_on_Ru(0001)_over_that_on_SiOCH": {"without the inhibitor": {"r²SCAN+rVV10": ["11.9 to 14.0", "10.9 to 15.0", "10.1 to 15.8"], "rev-vdW-DF2": ["13.2 to 15.8", "11.9 to 16.6", "11.0 to 17.1"], "optB88-vdW": ["8.7 to 10.7", "8.3 to 12.4", "7.9 to 13.6"], "spread": [5.1, 4.2, 3.5]}}, "at_250_C": {"the inhibitor": "By r²SCAN+rVV10, on Ru(0001) the inhibitor stays unless it decomposes, and on SiOCH it reacts too slowly to stay. On Ru(0001) no rate is given for the layer's loss by heat or H₂. On SiOCH the inhibitor would react in about 10^4.7 s, so a longer dose or a slightly lower barrier would leave some of it. On SiOCH the inhibitor's own barrier is rough, as its top is no saddle. The film's own surface is like Ru(0001), so in this model further doses of the inhibitor would fare on the film as they do there.", "without the inhibitor": "By r²SCAN+rVV10, on Ru(0001) the precursor binds by 3.4 eV and stays, and is assumed to be taken up at every collision, which is an upper limit, as any barrier on its way in is left out. On Ru(0001) its bound state already has a bond far longer than in the gas, and so is partly reacted. On SiOCH the precursor is taken up by reacting (O–H* + Ru(PhEt)(Et-chd) → O–Ru(PhEt)(Et-chd·H)* (one of its paths)), at under 10^-10 s⁻¹, or at about 10^-7 s⁻¹ if the product of another path (O–H* + Ru(PhEt)(Et-chd) → O–Ru(Et-chd)(PhEt·H)*), which can fall back, is used up at once. On SiOCH that reaction may have an easier way than the one that is given, so the rate may be too low. On SiOCH the uptake leaves out one more reaction, which has no sound top, and is probably slower. Its calculated uptake is at least tenfold faster on Ru(0001) by all 3 methods."}}, "run_times": {"about": "Measured hours of all the calculations that this pair draws on, most of which other records share. A card is a GPU.", "programs": ["dft", "dft", "PET-MAD-S 1.6.0", "simple-dftd3 1.7"], "r²SCAN+rVV10": {"core_hours": 1957.73}, "rev-vdW-DF2": {"core_hours": 210.75}, "optB88-vdW": {"core_hours": 202.67}, "HSE06-D3(BJ)": {"core_hours": 3.72, "card_hours": 0.12}, "ωB97M-V": {"core_hours": 13.11, "card_hours": 0.29}, "searches, and other runs": {"core_hours": 719.96, "card_hours": 0.3}}}